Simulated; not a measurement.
{"formula": "MgBeO2", "space_group": "Pna2_1", "property": "point defect", "of": {"defect": "Cl on O's site", "site": ["O", "4a", 0.1083, 0.1504, 0.4261]}, "method": {"name": "HSE06 supercell at one k-point, with the atoms held where r²SCAN left them after a search in PBEsol, and corrected for its size", "program": "VASP 6.6.1, with our DFT code for the band gap and the permittivities, and pydefect 0.10.1 for the correction"}, "notes": ["Charges from +1 to −1 were calculated, in a supercell of 128 atoms whose images lie 11.1 Å apart. There, at one mean-value k-point, away from Γ, VASP relaxed eleven defect structures with PBEsol, and then, with r²SCAN, the best at each charge that the defect held. A relaxation stops, often at its first step in the second functional, once it is predicted to gain under 4 meV more in the first or 8 meV in the second, and that gain is counted. One that runs out of steps may have up to 50 meV left. The size correction (after Kumagai and Oba) uses a static permittivity of 6.5 to 7.8 by axis. Of two sites it is on the one that is lowest at a charge of +1, by 0.57 eV in PBEsol. Its other charges were started only there, and on another site its levels may differ.", "Only the nearest neighbours are listed, so longer bonds may be left out.", "The remaining notes are on the crystal's structure and ground state.", "The gap in r²SCAN is typically 20 to 30% too narrow, by our tests."], "caution": "Some of these results are doubtful; see the notes after them.", "values": {"host_band_gap_eV": 6.55, "stable_charges": [1, 0], "transition_levels": [{"charges": "+1/0", "above_valence_band_eV": 6.43, "below_conduction_band_eV": 0.12, "kind": "shallow donor"}]}, "structure": {"cell": {"a": 5.135, "b": 6.017, "c": 4.679}, "sites": [["Mg", "4a", 0.099, 0.1213, 0], ["Be", "4a", 0.0703, 0.6247, 0.0152], ["O", "4a", 0.0468, 0.5982, 0.3634], ["O", "4a", 0.1083, 0.1504, 0.4261]], "relaxed_in": "r²SCAN", "starting_structure": "a calculated one from the Alexandria database"}, "ground_state": {"method": "r²SCAN", "program": "our DFT code", "energy_above_hull_meV_per_atom": 103, "magnetic_order": "none"}, "notes_on_the_results": {"notes": ["VASP then ran HSE06 on two of the defect's structures and on the perfect cell, with the atoms held. Those are the states that were stable in r²SCAN or might become so, and the hybrid hasn't tested any other charge. The valence-band top is the perfect cell's highest level, moved by r²SCAN's step from its k-point to the true top, and the gap of 6.6 eV is HSE06's by our DFT code.", "As the Fermi level rises through the gap, the defect's charge goes from +1 to 0. (+1/0) is shallow: no deeper state of its electron was found, and a hydrogen-like model with a calculated band mass of 0.43 free-electron masses binds it by roughly 0.12 eV. No negative state was found to be stable in the gap.", "Counting from the valence-band top, the study from r²SCAN's energies, in the same gap, has (+1/0) shallow, about 0.12 eV from the conduction-band bottom by a hydrogen-like model.", "At a charge of +1, it has 2 Be at 2.15 to 2.18 Å and 3 Mg at 2.30 to 2.88 Å, where O had 2 Be at 1.70 Å and 3 Mg at 1.98 to 2.69 Å.", "In HSE06 some of the charge is in a band at a charge of 0, so that state is left out.", "At a charge of −1 the extra electrons spread widely from each of the search's usual starting structures that settled in PBEsol, whose conduction band lies too low. So four distorted starting structures were relaxed again at a k-point where that band lies 0.79 eV higher. None gave a settled structure with those electrons localised in the gap. A DX centre isn't ruled out.", "These further numbers aren't settled. A state at a charge of 0 isn't counted, since some of the charge is in a band. If it is counted, then by HSE06's own states, at +1 and 0, (+1/0) lies 0.16 eV inside the conduction band. The energy of so spread an electron depends on the cell. At its one k-point, the perfect crystal's lowest empty level lies 0.54 eV above the conduction-band bottom, and the electron gains up to 0.11 eV by exchange with itself.", "A shallow level's depth isn't the hybrid's own, since the model takes its mass and permittivity from the study in r²SCAN. HSE06 often makes so wide a gap too narrow, by a few tenths of an eV or, in the widest, by over 2 eV, so levels may lie further from one edge or both than is given, and one just inside the true gap may be missed."], "on_the_method": {"known_error": "Twenty donors' levels were 0.13 eV from measured ones on average, but the eight deeper than 0.1 eV were 0.3 off and the worst 1.2."}}, "run_times": {"this_property": ["Our DFT code, r²SCAN single point (16 atoms, 72 k-points): 13 s on 4 vCPUs (Intel Xeon).", "Our DFT code, HSE06 single point with band energies (16 atoms, 36 k-points, bands at 1 k-point): 20 s on 16 vCPUs (Intel Xeon).", "Our DFT code, r²SCAN single point with band energies (16 atoms, 180 k-points, bands at 4 k-points): 17 s on 4 vCPUs (Intel Xeon).", "Our DFT code, r²SCAN DFPT Γ-point phonons, permittivity and Born charges with their ground state (16 atoms, 72 k-points, further k-points of its own for the field's response): 23 s on 16 vCPUs (AMD EPYC).", "pydefect, finite-size charge corrections, 11 runs: 2 to 3 s each on 4 vCPUs, summing to 25 s.", "Its runs, timed or not, include those on the perfect crystal, and the semilocal search for the defect's structures."]}}